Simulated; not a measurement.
{"fragment": "H", "formula": "H", "covered_by": "N*, 12 in the cell, or 9.6 a nm²", "face": "tetragonal WSi₂(112)", "about": "Part of a network of reactions for the thermal atomic layer deposition of WSi2 on itself. The slab was cut from the crystal at rev-vdW-DF2's lattice (a = 3.226, c = 7.858 Å), and is 8.4 Å thick, with its lowest 57% of atoms held and Si outermost. In rev-vdW-DF2 it had the lowest surface energy of 19 endings of 9 low-index faces that aren't polar, each in its smallest cell, at chemical potentials midway between those of the film's equilibria with its two neighbouring solids. In rev-vdW-DF2's tests of this slab with Cl, CO and an adatom, a finer k-mesh than the energies' moved an energy of adsorption by up to 0.005 eV (0.3%), a wider cell (where the site was the same) by 0.04 eV (2.4%), and more held layers by 0.09 eV (5.5%), where the percentages are of those energies' mean size. Its outer atoms shift off their symmetric places, in patterns that lie within 0.02 eV a cell of one another. The film is taken to be this form of the crystal, though it may grow in another, or be amorphous.", "method": "Plane-wave PAW DFT in our DFT code. rev-vdW-DF2 made the structures and vibrations, from starts that learned potentials proposed, and r²SCAN+rVV10, optB88-vdW and RPBE are single points on those structures. optB88-vdW is close kin to rev-vdW-DF2, so their agreement shows little. RPBE has no dispersion, so it binds large fragments too weakly, to the slab and to each other. A star marks what is adsorbed. Energies are electronic, with no zero-point energy unless they say so. PET-MAD ran with D3 dispersion. The slab is W24Si60, with its lowest 48 atoms held, in a cell of 1.24 nm² by 25 Å, with a dipole correction. Its k-mesh is 2×2 shifted for structures and 3×3 for energies, which are extrapolated from a Gaussian smearing of 0.2 eV. Each energy had a search for lower electronic states. rev-vdW-DF2's also tested for a magnet, and the other methods have spin only where it found one. In a bond or a structure the slab's atoms are marked (s) and the layer's (l), and z is from the slab's highest atom under the layer alone. Atoms count as bonded within 1.22 times the sum of their covalent radii plus 0.1 Å, and hollows of different stacking aren't told apart. Wavenumbers are with the slab held still, so by the reduced mass the stretch of a bond to one of its atoms is too low, by up to about half where that atom is much the lighter. The layer is held still too, so the stretch of a heavy atom's bond to one of its light atoms can be several times too low. The layer's copies are spectators, and whatever the equation names is added to them. Every structure has that same count, which stay whole on the slab but are arranged anew, and its energy is taken against the layer alone, as its own search arranged it, which needn't be the lowest way. What is added can squeeze the spectators into the rest of a small cell, which can cost more than on a wide face at this coverage. Only a metal atom that is added, bare or in a complex, may bond to spectators, and not if one of its ligands is their like. Any other bond to one counts as another species, and so as another step. Whether such a layer would form, or last at a process's temperature, isn't tested here.", "the_layer_alone_in_rev-vdW-DF2": {"copies_by_their_bonds": {"N to 2 Si and 1 W": 8, "N to 3 Si": 2, "N to 3 Si and 1 W": 2}, "it_rebuilds_the_face": "It moves atoms of the slab by up to about 1.2 Å."}, "known_errors": ["Against 9 binding energies of H, O and small molecules on Ru, Rh and Ir, derived from measurements, the mean absolute error was 0.33 eV (29% of the mean size) in rev-vdW-DF2, 0.49 (43%) in r²SCAN+rVV10, 0.33 (29%) in optB88-vdW and 0.29 (25%) in RPBE. In rev-vdW-DF2, all of them were too strong. RPBE's error is mostly that of NH₃ and two alkanes, which it binds too weakly or not at all. In rev-vdW-DF2, 7 differences between them of over 0.2 eV (0.61 on average) were 25% off, and 100% had the right sign. So rev-vdW-DF2 missed our pass mark (0.2 eV and 25%, with differences under 50% off and 85% right in sign). Trends between faces are barely tested. No measured case had a halogen, a precursor or a large ligand, or was on Mo or a compound.", "That check is of clean faces. Among spectators only two values were checked, water's binding among O on Ru and CO's barrier to burning among O on Rh (with 0.44 of a layer, against the measured 0.5), and the mean absolute error was 0.18 eV (20% of the mean size) in rev-vdW-DF2, 0.33 (37%) in r²SCAN+rVV10, 0.18 (21%) in optB88-vdW and 0.27 (30%) in RPBE. These are too few for a pass.", "A lower arrangement may exist. A fragment that is no step's reactant has seldom had such a start.", "Of 161 random states and tops on covered faces, a search twice as long from another seed found one lower by over 0.1 eV for 29 (18%), by 1.12 eV at most, and only a higher one for 25. It found one for 1 of the 2 that had none.", "In 14 random cases with no spin in the narrower cells, VASP's r²SCAN+rVV10 gave the saddles' heights over their two ends within 0.008 eV of this program's on average (1.0% of their mean size), and 0.04 eV at worst."], "search": "The learned potential PET-MAD relaxed 124 starts, and then 64 changes to the lowest. Some were set aside, as one of the slab's atoms left its site (14 starts); it bonded to a spectator (5 starts); two spectators came within bonding distance (1 start). Another learned potential relaxed the lowest again. DFT relaxed 2 of the proposed structures.", "reaction": "0.5 H2(g) → H*", "its_energy_eV": {"covered": {"rev-vdW-DF2": -1.41, "r²SCAN+rVV10": -1.41, "optB88-vdW": -1.55, "RPBE": -1.22, "range": "0.33 eV, 24% of their mean size (0.14 eV without RPBE)", "signs": "agree"}, "clean": {"rev-vdW-DF2": -0.57, "r²SCAN+rVV10": -0.68, "optB88-vdW": -0.58, "RPBE": -0.52}}, "rise_from_the_clean_face_eV": {"rev-vdW-DF2": -0.84, "r²SCAN+rVV10": -0.72, "optB88-vdW": -0.97, "RPBE": -0.7, "range": "0.27 eV, 33% of their mean size (0.25 eV without RPBE)", "signs": "agree"}, "in_rev-vdW-DF2": {"bonded": "H to 1 Si", "bonded_on_the_clean_face": "H to 1 Si", "bonds_to_the_slab_Å": {"H1–Si(s)": [1.48]}, "bader_charge_e": -0.64, "work_function_eV": {"the_layer_alone": 4.88, "with_it": 4.86}, "wavenumbers_cm-1": "713 738 2168", "to_the_nearest_spectators_Å": ["H1–N(l) 2.70", "H1–N(l) 2.72", "H1–N(l) 2.73"], "structure_Å": "H1 0.00 0.00 1.70; Si(s) -0.43 -0.06 0.28; N(l) 1.02 -0.11 -0.80; N(l) -1.42 1.41 -0.14; N(l) -1.30 -1.46 -0.21"}, "notes_on_the_results": {"doubts": ["H*, with the layer, moves an atom of the slab by about 1.26 Å, so it doesn't simply lie on the face as that was cut."]}, "run_times": ["a search for a fragment's layers with the learned potential PET-MAD (102 atoms): 2,433 s on 16 vCPUs (AMD EPYC).", "anneals by molecular dynamics, and relaxations with a learned potential, and not DFT (96 atoms): 115 s on one shared H100.", "relaxations with a learned potential, and not DFT, 2 runs (96 to 97 atoms): 1 to 2 s each on one shared H100.", "rev-vdW-DF2 relaxation of a slab in our DFT code, 6 runs (96 to 97 atoms): 70 to 166 s each on 16 vCPUs (AMD EPYC, Intel Xeon).", "rev-vdW-DF2 single point on a slab in our DFT code, with a search for lower electronic states, 4 runs (96 to 97 atoms): 26 to 208 s each on 16 vCPUs (AMD EPYC).", "a search for a fragment's poses with the learned potential PET-MAD (85 atoms): 98 s on 16 vCPUs (AMD EPYC).", "a search for a fragment's poses among spectators with the learned potential PET-MAD (97 atoms): 599 s on 16 vCPUs (AMD EPYC).", "r²SCAN+rVV10 single point on a slab in our DFT code, with a search for lower electronic states, 2 runs (96 to 97 atoms): 102 to 130 s each on 16 vCPUs (AMD EPYC).", "optB88-vdW single point on a slab in our DFT code, with a search for lower electronic states, 2 runs (96 to 97 atoms): 43 to 49 s each on 16 vCPUs (AMD EPYC).", "RPBE single point on a slab in our DFT code, with a search for lower electronic states, 2 runs (96 to 97 atoms): 35 to 99 s each on 16 vCPUs (AMD EPYC, Intel Xeon).", "rev-vdW-DF2 force constants of an adsorbate by finite differences in our DFT code (97 atoms): 80 s on 16 vCPUs (AMD EPYC)."]}